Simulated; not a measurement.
{"material": "amorphous Zr₀.₆Si₀.₄O₂ on monolayer WS₂", "family": "amorphous insulators on monolayer channels", "design": {"channel": "WS2", "host": "Zr", "guest": "Si", "share": 0.4, "nitrogen": 0}, "what": "one periodic stack of amorphous Zr₀.₆Si₀.₄O₂ and monolayer WS₂, with two interfaces", "formula": "W12Zr24H8O84S24Si16", "method": "A stack is periodic, with one perfect trigonal prismatic sheet of 12 formula units between the two faces of a film of the insulator. The film was melted and quenched alone by the learned potential PET-MAD, with every mass set to 25 u, and four hydrogens on each face, which extra anions balance (two H₂O in an oxide). Restraints kept it within 21 Å, the anions apart, and each hydrogen on an anion near its face. That potential, with D3's dispersion, laid the sheet on the film and set the stack's height. Then r²SCAN+rVV10 relaxed its atoms for up to about eight steps at Γ, and r²SCAN at one other k-point lined up the sheet and the film's middle by the potentials at their atoms. The insulator's edges are medians over 6 cells of the glass alone, which PET-MAD quenched and r²SCAN relaxed. They are from PBE0 with 1/ε∞ of exact exchange, in one snapshot of PET-MAD's zero-point and 300 K vibrations. The sheet is cut from the 2H crystal, as r²SCAN+rVV10 relaxes that. Its edges are the free sheet's in HSE06, each moved as spin–orbit coupling moves r²SCAN's. The code is our DFT code, but for the crystal, the spin–orbit shifts and the glass's ε∞, which are VASP's.", "check_against_measurements": {"summary": "This method failed its check, against 20 barriers for holes by photoemission on MoS₂ and WS₂ of one or more layers. A change of insulator was 1.31 eV off (root mean square), where 0.5 was allowed and predicting no change gives 1.28. The values were 1.0 eV off, and the worst, one each of TiO₂ and ZnO, 2.5 eV. Three changes of channel on silica were 0.95 eV off, against 0.57. Six conduction edges by internal photoemission were from 0.4 eV too low to 1.4 eV too high. These figures are from before hydrogen was tethered to the anions in the melt. The channel's gap, which the barrier for electrons subtracts, is unchecked, as are the density, the permittivity and the bonds.", "properties": {}}, "caveats": ["The barriers rest on the dipoles of the film's faces, which the potential and the assumed amount of hydrogen set, and the standard errors leave that out. The potential feels no long-range field, and nothing keeps a film unpolarised. So a stack's barriers are for the film's middle, between faces whose own can differ by 2 eV. An insulator that is grown on a sheet may meet it quite differently, and its screening of the sheet's gap isn't included.", "A stack has a gap if r²SCAN gives it over 0.3 eV at its one k-point. The others are averaged in, and the mean is unsound if they are the majority.", "By our own rule, a cell is partly crystallised if its cations' strongest Bragg peak is over half a perfect crystal's. Glassy ones have 0.15 to 0.4 of it, and some lie between.", "The hybrid's gaps of these glasses can miss those of real films by about 2 eV either way. Silica's is 9.9 eV against a measured 8.9 (Afanas'ev and Stesmans, 2000).", "The quick quench leaves defects in some films, such as molecules of water, or silicon with under four anions."], "against_photoemission": "This very pair wasn't compared. In the check's ZrO₂ on monolayer WS₂, the barrier for holes is 0.57 eV below one group's measured value. This design may miss by another amount.", "this_stack": {"electron_barrier_ev": 1.464, "hole_barrier_ev": 3.176, "r2scan_gap_at_one_k_point_ev": 2.487}, "mean_of_all_stacks": {"electron_barrier_ev": 1.64, "hole_barrier_ev": 2.997, "percent_with_a_gap": 100.0}, "partly_crystallised": false, "strongest_bragg_peak_of_the_cations": 0.203, "closest_pair_across_without_hydrogen": {"atoms": "S–O", "angstrom": 3.0}, "hydrogens_on_no_anion": 0, "oxygens_with_two_or_more_hydrogens": 0, "silicons_with_under_four_anions": 0, "quench_ps": 14.4, "structure_from_learned_potential": {"lattice_angstrom": [[10.97, 0.0, 0.0], [-5.485, 9.5, 0.0], [0.0, 0.0, 26.1]], "sites_fractional": [["W", 0.1568, 0.651, 0.0614], ["S", 0.8234, 0.3172, 0.0014], ["S", 0.8233, 0.3185, 0.1212], ["W", 0.323, 0.9839, 0.0609], ["S", 0.9907, 0.6512, 0.0012], ["S", 0.9896, 0.6512, 0.121], ["W", 0.1569, 0.1513, 0.061], ["S", 0.8233, 0.8179, 0.0016], ["S", 0.824, 0.817, 0.1214], ["W", 0.3237, 0.4842, 0.0616], ["S", 0.9897, 0.1508, 0.0015], ["S", 0.9914, 0.152, 0.1215], ["W", 0.4899, 0.8165, 0.0621], ["S", 0.1573, 0.4845, 0.0017], ["S", 0.1566, 0.4846, 0.1214], ["W", 0.4896, 0.3167, 0.0606], ["S", 0.1572, 0.9845, 0.001], ["S", 0.157, 0.9851, 0.1206], ["W", 0.6569, 0.6514, 0.0614], ["S", 0.3239, 0.3182, 0.0011], ["S", 0.3246, 0.3173, 0.1211], ["W", 0.825, 0.9846, 0.0621], ["S", 0.4902, 0.6509, 0.0021], ["S", 0.4909, 0.6507, 0.1217], ["W", 0.6574, 0.1511, 0.0617], ["S", 0.3247, 0.8174, 0.0016], ["S", 0.323, 0.8184, 0.1214], ["W", 0.8242, 0.4844, 0.0611], ["S", 0.4907, 0.15, 0.0012], ["S", 0.4893, 0.1504, 0.1205], ["W", 0.9905, 0.8178, 0.0611], ["S", 0.6569, 0.4848, 0.0014], ["S", 0.6562, 0.4835, 0.1198], ["W", 0.9902, 0.3175, 0.0614], ["S", 0.6575, 0.9827, 0.0032], ["S", 0.6571, 0.9848, 0.1218], ["Zr", 0.2644, 0.5027, 0.628], ["O", 0.6164, 0.0429, 0.8945], ["Si", 0.4398, 0.533, 0.3104], ["O", 0.442, 0.4539, 0.6273], ["O", 0.2793, 0.7434, 0.8261], ["O", 0.722, 0.6807, 0.5884], ["O", 0.4792, 0.6585, 0.7935], ["O", 0.415, 0.627, 0.6842], ["O", 0.595, 0.8102, 0.6124], ["O", 0.6586, 0.5138, 0.6982], ["Zr", 0.5963, 0.5684, 0.4237], ["Zr", 0.0685, 0.6327, 0.4959], ["Zr", 0.396, 0.9424, 0.5325], ["O", 0.2857, 0.4961, 0.2903], ["Zr", 0.6099, 0.6423, 0.6602], ["O", 0.3322, 0.008, 0.8396], ["Zr", 0.7539, 0.551, 0.532], ["Zr", 0.9796, 0.1109, 0.4951], ["Zr", 0.3984, 0.7421, 0.7481], ["Zr", 0.6936, 0.8147, 0.5406], ["O", 0.0182, 0.1644, 0.4117], ["Si", 0.863, 0.9316, 0.7255], ["Zr", 0.6671, 0.1223, 0.3378], ["O", 0.5033, 0.7872, 0.5118], ["O", 0.5376, 0.7045, 0.3114], ["O", 0.3963, 0.5182, 0.4633], ["O", 0.8311, 0.2555, 0.5808], ["O", 0.7414, 0.0769, 0.6562], ["Zr", 0.8795, 0.7198, 0.8137], ["O", 0.7946, 0.6363, 0.3929], ["Zr", 0.6776, 0.0804, 0.7409], ["Si", 0.6301, 0.4601, 0.8592], ["Si", 0.2392, 0.1516, 0.5369], ["Si", 0.791, 0.2608, 0.5216], ["O", 0.7244, 0.2439, 0.4095], ["O", 0.7255, 0.4361, 0.3065], ["O", 0.2851, 0.0358, 0.5425], ["O", 0.2235, 0.7661, 0.5418], ["O", 0.7414, 0.9609, 0.3337], ["O", 0.6422, 0.1245, 0.2654], ["Zr", 0.6575, 0.2379, 0.6252], ["O", 0.1862, 0.158, 0.4792], ["O", 0.3083, 0.5526, 0.5533], ["Zr", 0.9532, 0.0843, 0.3366], ["Si", 0.1811, 0.5222, 0.3277], ["O", 0.8371, 0.0488, 0.7542], ["Si", 0.5894, 0.9386, 0.639], ["O", 0.8776, 0.9098, 0.4751], ["Si", 0.3517, 0.1382, 0.3602], ["Si", 0.4686, 0.3367, 0.6007], ["O", 0.6194, 0.1903, 0.5175], ["O", 0.1189, 0.3078, 0.6423], ["O", 0.0398, 0.7048, 0.6716], ["O", 0.7346, 0.7658, 0.8396], ["O", 0.6657, 0.6548, 0.4942], ["O", 0.27, 0.964, 0.3588], ["O", 0.1042, 0.3524, 0.4753], ["O", 0.1257, 0.7937, 0.4368], ["O", 0.2628, 0.6801, 0.3504], ["Si", 0.0915, 0.693, 0.7286], ["Si", 0.5654, 0.6803, 0.8465], ["O", 0.5153, 0.1782, 0.3569], ["O", 0.9843, 0.5206, 0.4083], ["Zr", 0.241, 0.334, 0.4265], ["O", 0.5608, 0.2971, 0.8717], ["Zr", 0.5431, 0.1178, 0.8421], ["O", 0.26, 0.1662, 0.3197], ["Zr", 0.9462, 0.323, 0.4187], ["O", 0.0655, 0.7966, 0.8491], ["O", 0.9334, 0.5937, 0.5767], ["Si", 0.3669, 0.6276, 0.4987], ["Zr", 0.9477, 0.811, 0.4263], ["Zr", 0.123, 0.948, 0.295], ["O", 0.6995, 0.2401, 0.7901], ["O", 0.9246, 0.6932, 0.4931], ["O", 0.6396, 0.2253, 0.7002], ["O", 0.5267, 0.9556, 0.7888], ["O", 0.0028, 0.9457, 0.3681], ["O", 0.5089, 0.9067, 0.6937], ["O", 0.5882, 0.3174, 0.2218], ["O", 0.5288, 0.0088, 0.5986], ["O", 0.6212, 0.7603, 0.4065], ["O", 0.5098, 0.4709, 0.2721], ["O", 0.1519, 0.4103, 0.3749], ["Zr", 0.915, 0.5557, 0.3392], ["Zr", 0.746, 0.4247, 0.7347], ["O", 0.7565, 0.5943, 0.2245], ["O", 0.787, 0.5625, 0.8872], ["O", 0.8342, 0.0148, 0.5588], ["O", 0.6217, 0.4181, 0.4662], ["O", 0.9523, 0.0034, 0.6732], ["O", 0.8828, 0.2302, 0.3442], ["O", 0.4346, 0.4717, 0.3683], ["Si", 0.9826, 0.57, 0.632], ["O", 0.4521, 0.2032, 0.6309], ["O", 0.5084, 0.7546, 0.8871], ["O", 0.9356, 0.8654, 0.761], ["O", 0.1895, 0.8432, 0.7586], ["O", 0.2214, 0.938, 0.2343], ["O", 0.2677, 0.6639, 0.4608], ["Zr", 0.3074, 0.8263, 0.4023], ["O", 0.3683, 0.223, 0.4142], ["O", 0.6382, 0.3996, 0.586], ["O", 0.7095, 0.8032, 0.708], ["Zr", 0.9521, 0.1328, 0.6228], ["O", 0.3769, 0.3018, 0.5484], ["O", 0.1165, 0.5505, 0.6236], ["O", 0.0376, 0.4952, 0.302], ["O", 0.5155, 0.9131, 0.3663], ["Si", 0.2155, 0.8545, 0.8211], ["O", 0.4261, 0.9935, 0.4562], ["O", 0.0059, 0.0313, 0.2726], ["O", 0.8503, 0.435, 0.6622], ["O", 0.0957, 0.1261, 0.566], ["O", 0.8354, 0.1745, 0.4821], ["O", 0.8737, 0.4221, 0.5001], ["O", 0.5274, 0.5246, 0.8697], ["O", 0.1932, 0.6253, 0.7291], ["O", 0.0057, 0.7428, 0.313], ["O", 0.6971, 0.5042, 0.8014], ["Si", 0.5982, 0.8248, 0.3552], ["Si", 0.6466, 0.4574, 0.2583], ["Zr", 0.553, 0.2181, 0.4435], ["O", 0.9423, 0.599, 0.7607], ["H", 0.7885, 0.6857, 0.2391], ["H", 0.6224, 0.1853, 0.244], ["H", 0.25, 0.8866, 0.2122], ["H", 0.4914, 0.2763, 0.2115], ["H", 0.3382, 0.7483, 0.8549], ["H", 0.794, 0.5847, 0.9232], ["H", 0.5625, 0.8571, 0.8904], ["H", 0.666, 0.0819, 0.926]]}, "structure_after_r2scan": {"lattice_angstrom": [[10.97, 0.0, 0.0], [-5.485, 9.5, 0.0], [0.0, 0.0, 26.1]], "sites_fractional": [["W", 0.119, 0.593, 0.0613], ["S", 0.7855, 0.2593, 0.0013], ["S", 0.7851, 0.2603, 0.1215], ["W", 0.2851, 0.926, 0.0613], ["S", 0.9528, 0.5933, 0.0011], ["S", 0.9522, 0.5926, 0.1212], ["W", 0.1185, 0.0929, 0.0614], ["S", 0.7855, 0.7601, 0.0011], ["S", 0.7853, 0.7595, 0.1213], ["W", 0.2855, 0.4261, 0.0615], ["S", 0.9519, 0.0931, 0.0013], ["S", 0.9524, 0.0933, 0.1218], ["W", 0.4518, 0.7592, 0.0617], ["S", 0.1189, 0.426, 0.0014], ["S", 0.1188, 0.4264, 0.1216], ["W", 0.4513, 0.2591, 0.0608], ["S", 0.1187, 0.9264, 0.0011], ["S", 0.1182, 0.9259, 0.1214], ["W", 0.6182, 0.5931, 0.0611], ["S", 0.2846, 0.2595, 0.001], ["S", 0.2857, 0.2592, 0.1216], ["W", 0.7859, 0.9268, 0.0617], ["S", 0.4511, 0.5928, 0.0013], ["S", 0.4523, 0.5926, 0.1218], ["W", 0.6184, 0.0927, 0.0616], ["S", 0.2859, 0.7596, 0.0012], ["S", 0.285, 0.7596, 0.1217], ["W", 0.7853, 0.4266, 0.061], ["S", 0.4518, 0.0922, 0.001], ["S", 0.4515, 0.0929, 0.1213], ["W", 0.9522, 0.7595, 0.0612], ["S", 0.6181, 0.4264, 0.0007], ["S", 0.6176, 0.4258, 0.1201], ["W", 0.9521, 0.2596, 0.0616], ["S", 0.6187, 0.9253, 0.0021], ["S", 0.6189, 0.9264, 0.1219], ["Zr", 0.2738, 0.5186, 0.6278], ["O", 0.6248, 0.056, 0.8949], ["Si", 0.4587, 0.5579, 0.3101], ["O", 0.4513, 0.4683, 0.627], ["O", 0.2835, 0.755, 0.8248], ["O", 0.7309, 0.6995, 0.5884], ["O", 0.4838, 0.6703, 0.793], ["O", 0.4236, 0.6417, 0.6839], ["O", 0.6014, 0.8252, 0.612], ["O", 0.6686, 0.5307, 0.6979], ["Zr", 0.6106, 0.5873, 0.4233], ["Zr", 0.0799, 0.6518, 0.4968], ["Zr", 0.4048, 0.9567, 0.5334], ["O", 0.3042, 0.5201, 0.2901], ["Zr", 0.6169, 0.6578, 0.6604], ["O", 0.338, 0.0185, 0.8399], ["Zr", 0.7618, 0.5734, 0.5329], ["Zr", 0.9921, 0.1268, 0.494], ["Zr", 0.4058, 0.7569, 0.7481], ["Zr", 0.7014, 0.8336, 0.5407], ["O", 0.0323, 0.1832, 0.4107], ["Si", 0.8704, 0.9473, 0.7254], ["Zr", 0.6818, 0.1439, 0.3389], ["O", 0.5106, 0.8032, 0.5115], ["O", 0.5534, 0.7294, 0.3121], ["O", 0.4073, 0.5356, 0.4622], ["O", 0.8493, 0.2737, 0.5807], ["O", 0.7501, 0.0921, 0.6559], ["Zr", 0.8837, 0.732, 0.8134], ["O", 0.8067, 0.6547, 0.3908], ["Zr", 0.6845, 0.0945, 0.7404], ["Si", 0.6346, 0.471, 0.859], ["Si", 0.2508, 0.1687, 0.5359], ["Si", 0.8121, 0.2795, 0.5212], ["O", 0.7385, 0.2644, 0.41], ["O", 0.7312, 0.4389, 0.3073], ["O", 0.2957, 0.0523, 0.5423], ["O", 0.2334, 0.7818, 0.544], ["O", 0.7578, 0.9854, 0.3356], ["O", 0.6501, 0.1339, 0.2668], ["Zr", 0.6715, 0.2561, 0.6238], ["O", 0.1973, 0.172, 0.4779], ["O", 0.3185, 0.5676, 0.5528], ["Zr", 0.9709, 0.1094, 0.3357], ["Si", 0.1972, 0.5442, 0.327], ["O", 0.8452, 0.0649, 0.7543], ["Si", 0.5977, 0.9544, 0.6388], ["O", 0.8933, 0.9264, 0.4742], ["Si", 0.3627, 0.1593, 0.364], ["Si", 0.48, 0.353, 0.6], ["O", 0.6419, 0.2186, 0.5188], ["O", 0.129, 0.3235, 0.6425], ["O", 0.0475, 0.721, 0.6703], ["O", 0.7381, 0.7766, 0.8391], ["O", 0.6734, 0.6745, 0.4945], ["O", 0.2784, 0.9849, 0.3618], ["O", 0.1186, 0.3683, 0.4743], ["O", 0.1396, 0.8132, 0.4382], ["O", 0.2768, 0.7014, 0.3511], ["Si", 0.0982, 0.7089, 0.7276], ["Si", 0.5687, 0.6906, 0.8463], ["O", 0.5246, 0.1948, 0.3586], ["O", 0.9944, 0.5398, 0.4041], ["Zr", 0.2533, 0.3499, 0.4244], ["O", 0.5656, 0.3075, 0.8708], ["Zr", 0.5484, 0.1283, 0.8427], ["O", 0.2626, 0.1909, 0.3286], ["Zr", 0.9616, 0.3457, 0.4187], ["O", 0.0693, 0.807, 0.8486], ["O", 0.9434, 0.6092, 0.575], ["Si", 0.3762, 0.6421, 0.4981], ["Zr", 0.961, 0.8281, 0.425], ["Zr", 0.1347, 0.9677, 0.2968], ["O", 0.7033, 0.2507, 0.7896], ["O", 0.9294, 0.7031, 0.4907], ["O", 0.6497, 0.2408, 0.6988], ["O", 0.5328, 0.9669, 0.788], ["O", 0.0091, 0.9602, 0.3663], ["O", 0.5152, 0.9221, 0.693], ["O", 0.5622, 0.3012, 0.2285], ["O", 0.5408, 0.0268, 0.5978], ["O", 0.6374, 0.7806, 0.4073], ["O", 0.5332, 0.4996, 0.2724], ["O", 0.1653, 0.4306, 0.3739], ["Zr", 0.9253, 0.5711, 0.3355], ["Zr", 0.7526, 0.4382, 0.7344], ["O", 0.7628, 0.5644, 0.2183], ["O", 0.7902, 0.5736, 0.8874], ["O", 0.846, 0.0316, 0.5582], ["O", 0.6416, 0.4416, 0.4674], ["O", 0.96, 0.0194, 0.6731], ["O", 0.8976, 0.2542, 0.3437], ["O", 0.4515, 0.4938, 0.3677], ["Si", 0.9915, 0.5857, 0.6309], ["O", 0.4653, 0.2189, 0.6291], ["O", 0.5105, 0.7634, 0.8869], ["O", 0.941, 0.8781, 0.7606], ["O", 0.1937, 0.8581, 0.7582], ["O", 0.2679, 0.9907, 0.2418], ["O", 0.2767, 0.6803, 0.4611], ["Zr", 0.3218, 0.847, 0.4031], ["O", 0.3899, 0.2493, 0.4178], ["O", 0.6502, 0.4195, 0.5862], ["O", 0.7159, 0.82, 0.7079], ["Zr", 0.9626, 0.1495, 0.6222], ["O", 0.3898, 0.3188, 0.5472], ["O", 0.1244, 0.5647, 0.6228], ["O", 0.0559, 0.5189, 0.2996], ["O", 0.5301, 0.9339, 0.3682], ["Si", 0.2198, 0.8664, 0.8208], ["O", 0.4417, 0.0135, 0.458], ["O", 0.0248, 0.0547, 0.2721], ["O", 0.8588, 0.4511, 0.6609], ["O", 0.1081, 0.1445, 0.5651], ["O", 0.8466, 0.1873, 0.481], ["O", 0.9049, 0.4372, 0.4974], ["O", 0.5305, 0.5341, 0.8684], ["O", 0.2011, 0.6427, 0.7275], ["O", 0.0138, 0.7592, 0.3076], ["O", 0.7031, 0.515, 0.8012], ["Si", 0.6151, 0.848, 0.3565], ["Si", 0.6471, 0.4521, 0.2584], ["Zr", 0.5698, 0.2393, 0.4453], ["O", 0.9487, 0.613, 0.7594], ["H", 0.8142, 0.6619, 0.2282], ["H", 0.6188, 0.1844, 0.2444], ["H", 0.3114, 0.9448, 0.2247], ["H", 0.4605, 0.2491, 0.2291], ["H", 0.3395, 0.7566, 0.8542], ["H", 0.7969, 0.6028, 0.9226], ["H", 0.566, 0.8653, 0.8919], ["H", 0.6828, 0.1019, 0.9243]]}, "definitions": "The barrier for holes is the channel's valence edge less the insulator's, and that for electrons is the insulator's conduction edge less the channel's. By our own rule, the glass's valence edge passes over one filled level for every 20 anions, which in oxides usually puts it 0.2 to 0.7 eV under the highest, and with nitrogen can put it further. Its conduction edge passes over up to as many empty levels that are spread over fewer than ten atoms.", "run_times": ["r²SCAN and HSE06 on the channel in our DFT code, 2 runs (3 to 12 atoms): 22 to 28 s each on 16 vCPUs (AMD EPYC, Intel Xeon).", "melt, quench and vibrations of the glass with PET-MAD, 6 runs (105 atoms): 1,181 to 1,304 s each on 4 vCPUs (Intel Xeon).", "r²SCAN relaxation of the glass in our DFT code, 6 runs (105 atoms): 92 to 478 s each on 16 vCPUs (AMD EPYC, Intel Xeon).", "levels of the glass in our DFT code, once with HSE06 and twice with dielectric-dependent PBE0, 6 runs (105 atoms): 206 to 408 s each on 16 vCPUs (AMD EPYC, Intel Xeon).", "melt and quench of the film with PET-MAD, 16 runs (132 atoms): 2,262 to 4,418 s each on 4 vCPUs (AMD EPYC).", "relaxation of the sheet on the film with PET-MAD and D3, 16 runs (168 atoms): 488 to 730 s each on 4 vCPUs (AMD EPYC).", "r²SCAN+rVV10 relaxation of the stack in our DFT code, 16 runs (168 atoms): 62 to 149 s each on 16 vCPUs (AMD EPYC)."]}